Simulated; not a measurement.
{"formula": "Pu2HBr3", "space_group": "C2/m", "property": "plasma frequency and Fermi velocity", "method": {"name": "r²SCAN+U (U = 1 eV on Pu)", "program": "The DFT code and BoltzTraP2 26.3.1", "known_error": "In our tests on 28 metals, its plasma frequencies missed the measured ones by 13% in the median and were mostly too high, most of all in the magnets Fe and FeSn, at 1.7 and 2.6 times the measured."}, "notes": ["BoltzTraP2 interpolated the bands from 481 irreducible k-points. The sums over the Fermi surface are at 300 K, without spin–orbit coupling. The plasma frequency is Drude's, unscreened. All electrons are taken to have one mean free path λ, which isn't calculated. Correlations that make electrons heavier are left out.", "In reality an actinide's 5f bands are much changed by spin–orbit coupling and by correlation, which are left out, so these figures are only a rough guide wherever those bands reach the Fermi level.", "These figures depend on the U, and this method can leave a real Mott insulator metallic.", "These are the figures of the magnetic order that is given, and can change much with that order.", "The remaining notes are on the crystal's structure and ground state.", "The ground state's moments on plutonium are the spins alone, without the orbital moments that spin–orbit coupling brings. The real moments on plutonium, and their order, may be quite different, and in many such metals they vanish.", "r²SCAN+U can choose the wrong magnetic order, or give one to a crystal that really has none."], "caution": "Some of these results are doubtful; see the notes after them.", "values": {"plasma_frequency_eV": 0.26, "rms_fermi_velocity_1e5_m_per_s": 0.3, "resistivity_times_mean_free_path_1e-16_ohm_m2": 247, "lowest_plasma_frequency_eV": 0.14, "highest_plasma_frequency_eV": 0.38, "resistivity_times_mean_free_path_along_best_axis_1e-16_ohm_m2": 124, "resistivity_times_mean_free_path_along_worst_axis_1e-16_ohm_m2": 714, "spin_polarisation_of_current_percent": 100}, "structure": {"cell": {"a": 16.382, "b": 4.202, "c": 11.007, "beta": 116.63}, "sites": [["Pu", "4i", 0.0893, 0, 0.4503], ["Pu", "4i", 0.3622, 0, 0.2003], ["H", "4i", 0.0775, 0, 0.6634], ["Br", "4i", 0.1558, 0, 0.0061], ["Br", "4i", 0.2702, 0, 0.3806], ["Br", "4i", 0.4468, 0, 0.7636]], "relaxed_in": "r²SCAN+U (U = 1 eV on Pu)", "starting_structure": "a calculated one from the Alexandria database"}, "ground_state": {"method": "r²SCAN+U", "program": "dft", "energy_above_hull_meV_per_atom": 1, "magnetic_order": "ferromagnetic", "kind_of_order_is_decided_in_this_method": false}, "notes_on_the_results": {"notes": ["The plasma frequency is 0.38 eV at 19° from the normal to the ab plane, 0.19 along b and 0.14 at 19° from a, with a root mean square of 0.26.", "The resistivity times λ is 124 × 10⁻¹⁶ Ω m² at 18° from the normal to the ab plane, 372 along b and 714 at 18° from a, with a harmonic mean of 247.", "The mean plasma frequency is 0.26 eV for the majority spin and 0.00 eV for the minority spin, which add in squares. In these sums the two spins have 0.78 and 0.00 states per eV and atom. With one relaxation time, the current's spin polarisation is 100%, in favour of the majority spin.", "A plasma frequency under 0.2 eV may be mostly the k-mesh's noise.", "The remaining notes are on the crystal's structure and ground state.", "The lowest calculated mixture of competing phases rests on the fitted energy of Pu, with which that metal's compounds can be off by 1 eV for each of its atoms. Alloys and other metal-rich compounds of Pu are left out in r²SCAN+U, and one of them might lower the mixture.", "The magnetic order is undecided, since the lowest states are too close to rank with confidence.", "The gap depends on the order: in r²SCAN+U and on the same k-points, another state, with a net moment of 6.0 μB per formula unit, has a gap of 0.21 eV.", "An order of the f orbitals shifts atoms by up to 0.02 Å, which is averaged out in the structure that is given.", "The crystal comes out as a metal with its U, which suits insulators: a U favours moments, and an order of charges or orbitals that would open a gap can be missed."]}, "run_times": {"this_property": ["r²SCAN+U single point with band energies, 5 runs (12 atoms, 288 k-points, spin-polarised): from 6.7 min (bands at 69 k-points) to 15 min (bands at 481 k-points) on 16 vCPUs (Intel Xeon), summing to 45 min.", "BoltzTraP2, band interpolation and Boltzmann transport, 3 runs (12 atoms, 6 bands): from 3 s (69 irreducible k-points) to 5 s (481 irreducible k-points) on 4 vCPUs (AMD EPYC), summing to 11 s.", "Together these used 12 vCPU-hours."]}}